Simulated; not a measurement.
{"step": "cyclo[CH2CH2CH2CHCH]* → cyclo[CH2CH2CHCHCH]* + H*", "face": "Ru(10-11)", "about": "Part of a network of reactions for the thermal atomic layer deposition of Ru on itself. The slab was cut from the crystal at rev-vdW-DF2's lattice (a = 2.711, c = 4.276 Å), and is 6.5 Å thick, with its lowest 50% of atoms held. In rev-vdW-DF2 its surface energy is 10% above that of the lowest face that was tried, (0001). In rev-vdW-DF2's tests of this slab with Cl, CO and an adatom, a finer k-mesh than the energies' moved an energy of adsorption by up to 0.02 eV (1.0%), a wider cell (where the site was the same) by 0.008 eV (0.4%), and more held layers by 0.09 eV (4.8%), where the percentages are of those energies' mean size.", "method": "Plane-wave PAW DFT in our DFT code. rev-vdW-DF2 made the structures and vibrations, from starts that learned potentials proposed, and r²SCAN+rVV10, optB88-vdW and RPBE are single points on those structures. optB88-vdW is close kin to rev-vdW-DF2, so their agreement shows little, and RPBE has no dispersion, so it binds large fragments too weakly. A star marks what is adsorbed. Each fragment is alone in its cell on a clean face, where a film that grows is crowded and rough. Energies are electronic, with no zero-point energy unless they say so. The slab is Ru56, with its lowest 28 atoms held, in a cell of 0.93 nm² by 25 Å, with a dipole correction. Its k-mesh is 2×2 shifted for structures and 3×3 for energies, which are extrapolated from a Gaussian smearing of 0.2 eV. Each energy had a search for lower electronic states. rev-vdW-DF2's also tested for a magnet, and the other methods have spin only where it found one. Wavenumbers are with the slab held still, so by the reduced mass the stretch of a bond to one of its atoms is too low, by up to about half where that atom is much the lighter. Reactants and products are each at their lowest found, and apart, from runs that aren't among those timed here. Free molecules and solids were relaxed in rev-vdW-DF2 too, in cells and meshes of their own, and each method has one cutoff for them and the slab. Atoms count as bonded within 1.22 times the sum of their covalent radii plus 0.1 Å, and hollows of different stacking aren't told apart.", "search": "The learned potential PET-MAD began 18 scans and 40 guesses with the bonds half made, and refined the lowest, which it also tried at 24 other places. Another learned potential climbed from 32 copies of the lowest tops. DFT tried 4 of the lowest paths, and a lower one may exist. Moves between sites and conformers are taken to be faster than the step. One calculator jumped between all these structures, which is the likely cause of any warning on its trajectory's energy.", "known_errors": ["Against 15 barriers of small molecules on Ru, Rh, Ir and NiAl, derived from measurements (three are those of functionals that match molecular beams, one of them RPBE), the mean absolute error was 0.41 eV (46% of the mean size) in rev-vdW-DF2, 0.50 (55%) in r²SCAN+rVV10, 0.35 (39%) in optB88-vdW and 0.16 (18%) in RPBE. On average rev-vdW-DF2 put the 7 from the gas 0.56 eV (77%) too low, the 5 splittings on the surface 0.29 eV (31%) too low and the 3 recombinations 0.28 eV (22%) too high. In rev-vdW-DF2, 29 differences between them of over 0.2 eV (0.87 on average) were 58% off, and 86% had the right sign. So rev-vdW-DF2 missed our pass mark (0.2 eV and 25%, with differences under 50% off and 85% right in sign). RPBE met it. Trends between faces are barely tested. No measured case had a halogen, a precursor or a large ligand, or was on Mo or a silicide.", "A random 162 steps were searched again on PET-MAD alone, about three times as hard and from another seed. In rev-vdW-DF2 its top was over 0.1 eV lower (about 14% of a typical barrier) in 24, and that much higher in 11. Only 10 of the lower ones were converged saddles that lead to the products, and those were at most 0.5 eV lower.", "As a test of the program alone, VASP made r²SCAN+rVV10 single points on the same structures for 1099 steps of smaller fragments without spin. Its barriers differed from our DFT code's by a mean 0.004 eV (0.6% of their mean size), and by at most 0.03."], "outcome": "The top is a saddle that was converged on DFT's forces, with a negative curvature along its mode. DFT relaxations from its two sides gave the structures before and after it. Those could stop at 0.05 eV/Å, so either may be a shelf and no true minimum.", "top_above_the_reactants_eV": {"rev-vdW-DF2": 0.14, "r²SCAN+rVV10": 0.09, "optB88-vdW": 0.29, "RPBE": 0.45, "range": "0.36 eV, 148% of their mean size (0.20 eV without RPBE)"}, "top_above_the_free_molecule_eV": {"rev-vdW-DF2": -1.65, "r²SCAN+rVV10": -2.01, "optB88-vdW": -1.39, "RPBE": -0.05, "range": "1.96 eV, 154% of their mean size (0.62 eV without RPBE)", "signs": "agree"}, "reaction_energy_eV": {"rev-vdW-DF2": -0.48, "r²SCAN+rVV10": -0.59, "optB88-vdW": -0.34, "RPBE": -0.15, "range": "0.44 eV, 113% of their mean size (0.25 eV without RPBE)", "signs": "agree"}, "rates": {"about": "By transition-state theory, at kT/h over the highest in free energy of the top and the two sides, with no tunnelling, diffusion or count of equivalent paths. Where two fragments meet, a constant is per site, and is to be multiplied by both coverages. The adsorbate's atoms vibrate harmonically on a rigid slab, with imaginary modes and those under 50 cm⁻¹ raised to that, which understates the entropy of what is loosely bound.", "°C": [200, 300, 400], "forward": {"rev-vdW-DF2_zero_point_change_to_the_top_eV": -0.18, "rev-vdW-DF2_prefactor_over_the_top_at_300_°C_per_s": "2.2e+12", "log10_rate_constant_per_s": {"rev-vdW-DF2": [12.7, 12.7, 12.7], "r²SCAN+rVV10": [13.0, 13.1, 13.1], "optB88-vdW": [11.1, 11.3, 11.5], "RPBE": [9.3, 9.9, 10.3], "range": [3.7, 3.2, 2.8], "range_without_RPBE": [1.9, 1.8, 1.6]}}, "backward": {"rev-vdW-DF2_zero_point_change_to_the_top_eV": 0.0, "rev-vdW-DF2_prefactor_over_the_top_at_300_°C_per_s": "1.1e+13", "log10_rate_constant_per_s": {"rev-vdW-DF2": [6.4, 7.6, 8.4], "r²SCAN+rVV10": [5.5, 7.0, 8.0], "optB88-vdW": [6.3, 7.5, 8.3], "RPBE": [6.5, 7.7, 8.5], "range": [1.0, 0.7, 0.5], "range_without_RPBE": [0.9, 0.6, 0.4]}}, "from_the_gas": {"about": "Of an ideal gas that is trapped at every collision, and then either leaves or takes this step, on 15 sites a nm².", "collisions_per_site_and_s_at_10_Pa": [9800.0, 8900.0, 8200.0], "log10_chance_per_collision": {"rev-vdW-DF2": [0.0, 0.0, 0.0], "r²SCAN+rVV10": [0.0, 0.0, 0.0], "optB88-vdW": [0.0, 0.0, 0.0], "RPBE": [-3.0, -3.4, -3.6], "range": [3.0, 3.4, 3.6], "range_without_RPBE": [0.0, 0.0, 0.0]}}}, "in_rev-vdW-DF2": {"apart": {"cyclo[CH2CH2CH2CHCH]*": "C to 2 Ru (×2); H to 1 Ru (×2)", "cyclo[CH2CH2CHCHCH]*": "C to 2 Ru (×2); C to 1 Ru (×2); H to 1 Ru", "H*": "H to 3 Ru"}, "along_the_path": {"before": {"eV_against_the_top_on_the_structures_mesh": -0.18, "parting_C11–H13_Å": 1.18, "bonded": "C to 2 Ru (×2); C to 1 Ru (×2); H to 1 Ru (×2)"}, "top": {"eV_against_the_top_on_the_structures_mesh": 0.0, "parting_C11–H13_Å": 1.55, "bonded": "C to 2 Ru (×2); C to 1 Ru (×2); H to 1 Ru (×2)"}, "after": {"eV_against_the_top_on_the_structures_mesh": -0.45, "parting_C11–H13_Å": 2.39, "bonded": "C to 2 Ru (×2); H to 1 Ru (×2); C to 1 Ru (×2); H to 3 Ru"}}, "at_the_top": {"bonds_to_the_slab_Å": {"C1–Ru(s)": [2.17, 2.34], "C3–Ru(s)": [2.18, 2.38], "C5–Ru(s)": [2.37], "H7–Ru(s)": [1.87], "C11–Ru(s)": [2.23], "H13–Ru(s)": [1.69]}, "own_bonds_Å": {"C1–C3": 1.49, "C3–C5": 1.52, "C5–H7": 1.19, "C5–C8": 1.54, "C1–C11": 1.47, "C8–C11": 1.53}, "bader_charge_e": -0.35, "bader_charges_e": {"C1": -0.21, "C3": -0.21, "C5": -0.04, "C8": 0.06, "C11": -0.08}, "work_function_eV": {"clean": 5.2, "with_it": 3.96}, "d_band_centre_of_the_bonded_atoms_when_clean_eV": -1.38, "largest_move_of_a_slab_atom_Å": 0.13, "wavenumbers_cm-1": "879i 106 121 197 216 290 352 381 464 526 664 716 738 848 874 897 915 942 976 1005 1016 1071 1125 1165 1170 1189 1218 1263 1292 1417 1549 1796 2051 2584 2704 2932 2983 2996 3039", "structure_Å": "C1 0.00 0.00 1.63; H2 0.99 0.52 1.80; C3 -0.04 -1.49 1.64; H4 0.92 -2.01 1.90; C5 -1.25 -1.91 2.46; H6 -1.04 -2.74 3.15; H7 -2.14 -2.38 1.83; C8 -1.80 -0.63 3.11; H9 -1.45 -0.58 4.16; H10 -2.90 -0.60 3.12; C11 -1.17 0.53 2.34; H12 -1.06 1.48 2.87; H13 -2.33 1.07 1.49; Ru(s) 1.26 0.59 -0.24; Ru(s) -1.44 0.63 0.13; Ru(s) 1.25 -2.14 -0.24; Ru(s) -1.43 -2.16 0.11"}}, "notes": ["No barrier was sought between the gas and its adsorbed state."], "run_times": ["a search for a fragment's poses with the learned potential PET-MAD (69 atoms): 488 s on 16 vCPUs (AMD EPYC).", "a search for a step's saddles with the learned potential PET-MAD (69 atoms): 687 s on 16 vCPUs (Intel Xeon).", "rev-vdW-DF2 search for a saddle and its ends in our DFT code, with the learned potential PET-MAD choosing the steps, 2 runs (69 atoms): 675 to 711 s each on 16 vCPUs (Intel Xeon).", "rev-vdW-DF2 relaxation of a slab in our DFT code (56 atoms): 27 s on 16 vCPUs (AMD EPYC).", "rev-vdW-DF2 single point on a slab in our DFT code, with a search for lower electronic states, 3 runs (56 to 69 atoms): 19 to 386 s each on 16 vCPUs (AMD EPYC, Intel Xeon).", "r²SCAN+rVV10 single point on a slab in our DFT code, with a search for lower electronic states, 2 runs (56 to 69 atoms): 107 to 204 s each on 16 vCPUs (AMD EPYC, Intel Xeon).", "optB88-vdW single point on a slab in our DFT code, with a search for lower electronic states, 2 runs (56 to 69 atoms): 40 to 68 s each on 16 vCPUs (AMD EPYC, Intel Xeon).", "RPBE single point on a slab in our DFT code, with a search for lower electronic states, 2 runs (56 to 69 atoms): 29 to 118 s each on 16 vCPUs (AMD EPYC, Intel Xeon).", "searches for saddles and their ends with a learned potential, and not DFT (69 atoms): 19 s on one shared H100.", "rev-vdW-DF2 force constants of an adsorbate by finite differences in our DFT code, 3 runs (69 atoms): 276 to 1,070 s each on 16 vCPUs (AMD EPYC, Intel Xeon)."]}